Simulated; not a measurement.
{"defect": "interstitial O", "place": "8.3 Å from the electrode's outer plane at interface 1, in the amorphous Al₂O₃", "stack": "amorphous Al₂O₃ between Ru(0001) electrodes", "series": ["Interstitial O, in a stack of amorphous Al₂O₃ between Ru(0001) electrodes, by its depth", "Interstitials in the middle of the oxide, in a stack of amorphous Al₂O₃ between Ru(0001) electrodes, by the element", "Interstitial O in the middle of the oxide, for amorphous Al₂O₃ between electrodes, by the electrode"], "model": "The clean cell has 215 atoms and an area of 95 Å², with sides of 9.8 and 9.8 Å. It repeats the electrode and the oxide with no vacuum, so it's a shorted capacitor with two interfaces, whose outer planes of metal are 18.9 Å apart. The electrode is 5 atomic planes of hcp Ru(0001). It has r²SCAN's lattice. The oxide has its exact formula, with no further oxygen for the electrode. So thin a glass lies partly in layers along the electrodes. The learned potential PET-MAD melted the oxide and cooled it over 19 ps to its bulk's density, with springs that kept the electrode whole and the layers from mixing. r²SCAN took the lowest of 3 such stacks, tried 14 local disturbances on it (none of the last round lowered it by over 0.06 eV), and relaxed its atoms and period. It is one model, and a real interface has many structures. A barrier comes from a straight line through the oxide's inner potentials, extended towards the metal, though in a glass they can bend. ", "method": "Plane-wave PAW DFT, with waves that fade out about a cutoff of 510 eV and end at 561, a shifted 2×2×1 k-mesh and 0.2 eV of Gaussian smearing, extrapolated to none. The meta-GGA r²SCAN and the screened hybrid HSE06 each relaxed all the atoms, and the meta-GGA LAK is a single point on r²SCAN's structures. Each functional's last run had a search for lower electronic states, and a free spin unless a note says otherwise. A hybrid gives the oxide the widest gap of these, and is the least suited to the metal. The learned potential PET-MAD relaxed 45 starts at this site. r²SCAN relaxed 3 of the resulting forms, and then the lowest with its ions moved as for a higher and a lower charge. HSE06 began from r²SCAN's lowest, from any near rival of another charge, and with those moves if a level lay near the Fermi level. Before r²SCAN's lowest form was chosen, another learned potential relaxed 64 distortions of the best so far, which gave no new form to try. The lattice is the clean stack's. Every formation energy includes r²SCAN's step to a 4×4×1 mesh, which is +0.01 eV. The oxide's band edges are its bulk's in the same functional, lined up by the potential at its inner atoms. A glass's lie in the tails of its bands. The cell is neutral, so any charge on the defect comes from the electrodes, whose Fermi level sets it. Every value is for this cell's 10.5 × 10¹³ defects per cm², with no correction to a lone defect. Inside the oxide that density favours smaller charges, lowers a positive defect's levels and raises a negative one's. No value has vibrations or temperature.", "known_errors": "Against 10 measured barriers for electrons, in stacks with stoichiometric interfaces, HSE06 was 1.34 eV off on average (42% of their size), mostly too low. That failed our check, as it did no better between like cases than predicting no change. Against 8 measured barriers for electrons, in stacks with oxidised interfaces, HSE06 was 0.80 eV off on average (25% of their size), mostly too low. That failed our check, as it did no better between like cases than predicting no change. A defect's shift of the barrier had the measured sign in 9 of 9 cases in HSE06, as a median over sites, though 7 of those medians were under 0.1 eV. No formation energy or size of a shift was checked. Where this model's barriers differ from a real gate's, a defect inside the oxide can take another charge there, and its energy differs by about its charge times that. In r²SCAN, doubling the cell's area (at one k-point) lowered the formation energies of charged defects inside the oxide by 0.07 to 0.21 eV in HfO₂ (four cases, averaging 3.5% of their mean size) and by 0.4 to 0.5 eV in SiO₂ (three, 23%). It moved two in amorphous Al₂O₃ by −0.1 and +0.7 eV, the second of which had rebuilt the small cell's glass, and two at an interface by up to 0.06 eV. A harder search, from other random starts, agreed within 0.02 eV in 22 of 23 sampled cases, and lowered one O vacancy in a glass by 1.4 eV (23%). Both used only PET-MAD. Further starts from another learned potential lowered 5 of 50 cases by over 0.1 eV, by a median of 0.4 eV (19%) and up to 4.8, and the method says whether this case had those. No search annealed, so a lower form can still be missed, above all in a glass.", "notes": ["In HSE06 and r²SCAN the bonding also changed over 5 Å from the defect (6 bonds), which is particular to this model, and the bands' shifts include that dipole. Atoms there moved by up to 0.7 Å, so in another cell the energy could differ by half an eV or more.", "By a continuum model that is good to about a factor of two, with a charge of −2 its periodic copies raise the formation energy by roughly 0.6 eV, against a lone defect's between the same electrodes.", "With a free spin HSE06 makes a false magnet of this electrode (0.30 μB on its average atom), so its values here have no spin.", "In LAK the spins of far atoms differ from the clean stack's, which adds noise to that energy.", "Only places within 3 to 4 Å of one void were tried, and in a glass a search from 1 Å away has ended half an eV apart."], "conventions": "A formation energy exchanges atoms with O₂ molecules. Edges and peaks count from the Fermi level, and the near atoms' places from the defect, with z rising through the oxide from interface 1 to 2. The barrier runs from the Fermi level to the oxide's conduction edge, and HSE06's is for its own relaxed stack. The bands' shift fades towards a far electrode because the two are shorted. A peak is one in the density of Kohn–Sham states on the oxide's atoms near the defect, between −5 and +2.8 eV, and isn't a charge transition level. An orbital of both spins that lay wholly on those atoms would count as two states. The defect's charge state counts from the clean site, and is inferred from the count of electrons, the spin and the electrode's gain of Bader electrons, where those agree. Other charge states are given if they were found within 0.7 eV in r²SCAN, or 0.35 in HSE06. The electrode's gain is a tenth to four fifths of the charge, since the oxide's polarisation offsets part of it, and its outer layer can take part.", "formation_energy_eV": {"HSE06": -2.37, "LAK": -2.48, "r²SCAN": -2.58}, "inferred_charge_state": {"HSE06": "−2", "LAK": "−2", "r²SCAN": "−2"}, "agreement_of_the_functionals": {"formation_energy": "the same sign in all, with a spread of 0.21 eV, or 8% of its mean size"}, "relaxed_structure": {"HSE06": {"bonds_angstrom": {"O216": {"Al174": 1.79, "Al81": 1.84, "Al104": 1.9}}, "new_bonds_between_host_atoms_angstrom": {"Ru63–O201": 2.34, "Ru64–O201": 2.4, "Ru68–O197": 2.28, "O80–Al171": 1.91, "O85–Al94": 1.96, "O110–Al126": 1.87, "O120–Al194": 1.86, "O124–Al203": 2.17, "Al154–O214": 1.79, "O173–Al207": 1.91, "Al186–O199": 1.82}, "broken_bonds_angstrom": {"O80–Al174": 3.33, "O84–Al154": 2.87, "Al104–O199": 3.52, "O110–Al194": 3.5, "Al115–O173": 2.82, "O173–Al209": 2.9, "Al194–O214": 2.89}, "largest_move_of_a_host_atom_angstrom": {"within 5 Å": 1.17, "beyond": 0.72}, "near_atoms_angstrom": {"O216": [0.0, 0.0, 0.0], "Al174": [-0.59, 1.63, 0.46], "Al81": [1.59, -0.92, 0.14], "Al104": [-1.22, -1.17, -0.85], "O199": [1.08, -1.4, 1.8], "O113": [-0.7, -0.37, -2.4], "O172": [1.22, -1.98, -1.27], "O108": [0.09, 1.52, 2.21], "O198": [-1.58, 1.92, -1.12], "O162": [-2.63, -0.74, 0.04], "O118": [2.86, 0.27, -0.16], "Al156": [0.88, -0.01, 2.8], "Al115": [-0.92, 1.36, -2.65], "O120": [0.54, 3.09, 0.07], "O191": [-2.4, 1.74, 1.21], "Al180": [0.88, -1.33, -2.92], "Al155": [-3.06, 0.03, 1.48]}}, "r²SCAN": {"bonds_angstrom": {"O216": {"Al174": 1.79, "Al81": 1.84, "Al104": 1.91}}, "new_bonds_between_host_atoms_angstrom": {"Ru68–O197": 2.29, "O80–Al171": 1.92, "O85–Al94": 1.97, "O110–Al126": 1.89, "O120–Al194": 1.86, "Al154–O214": 1.79, "O173–Al207": 1.91, "Al186–O199": 1.82}, "broken_bonds_angstrom": {"O80–Al174": 3.3, "O84–Al154": 2.85, "Al104–O199": 3.49, "O110–Al194": 3.47, "Al115–O173": 2.79, "O173–Al209": 2.9, "Al194–O214": 2.89}, "largest_move_of_a_host_atom_angstrom": {"within 5 Å": 1.2, "beyond": 0.56}}}, "other_minima_without_the_electronic_search": {"r²SCAN": [{"eV_higher": 3.33, "bonded_to": "three Al and one O"}]}, "electrons": {"HSE06": {"those_edges_as_the_layer_of_defects_shifts_them_eV": {"valence": -1.99, "conduction": 3.45}, "peaks_that_it_adds_in_that_gap": "none found", "bader_electrons_gained_by_the_electrode": -0.82, "bader_charges": {"O216": -1.72, "Al174": 2.58, "Al81": 2.58, "Al104": 2.57}, "their_changes_from_the_clean_stack": {"Al174": 0.01, "Al81": 0.01, "Al104": 0.0}, "shift_of_the_oxide's_bands_eV_by_distance_from_that_interface": {"4 Å": 0.56, "7 Å": 0.97, "10 Å": 1.44, "13 Å": 1.05, "15 Å": 0.63}}, "LAK": {"those_edges_as_the_layer_of_defects_shifts_them_eV": {"valence": -1.32, "conduction": 3.16}, "peaks_that_it_adds_in_that_gap": "none found", "bader_electrons_gained_by_the_electrode": -0.77, "bader_charges": {"O216": -1.73, "Al174": 2.6, "Al81": 2.59, "Al104": 2.59}, "their_changes_from_the_clean_stack": {"Al174": 0.0, "Al81": 0.01, "Al104": 0.0}, "spin_on_the_near_atoms_muB": 0.0, "shift_of_the_oxide's_bands_eV_by_distance_from_that_interface": {"4 Å": 0.57, "7 Å": 0.97, "10 Å": 1.46, "13 Å": 1.04, "15 Å": 0.59}}, "r²SCAN": {"those_edges_as_the_layer_of_defects_shifts_them_eV": {"valence": -1.24, "conduction": 3.13}, "peaks_that_it_adds_in_that_gap": "none found", "bader_electrons_gained_by_the_electrode": -0.78, "bader_charges": {"O216": -1.72, "Al174": 2.59, "Al81": 2.59, "Al104": 2.58}, "their_changes_from_the_clean_stack": {"Al174": 0.01, "Al81": 0.01, "Al104": 0.0}, "spin_on_the_near_atoms_muB": 0.0, "shift_of_the_oxide's_bands_eV_by_distance_from_that_interface": {"4 Å": 0.54, "7 Å": 0.96, "10 Å": 1.42, "13 Å": 1.02, "15 Å": 0.57}}}, "run_times": ["search of the defect's forms with the learned potential PET-MAD (216 atoms): 555 s on 16 vCPUs (AMD EPYC).", "relaxation with r²SCAN, 6 runs (215 to 216 atoms): 51 to 1,911 s each on 16 vCPUs (AMD EPYC, AMD EPYC 9755, Intel Xeon, Intel Xeon 6975P-C).", "single point with r²SCAN, 4 runs (215 to 216 atoms): 232 to 900 s each on 16 vCPUs (AMD EPYC, Intel Xeon).", "relaxations with a learned potential, and not DFT (216 atoms): 10 s on one shared H100.", "relaxation with r²SCAN (215 atoms): 21 s on one H100.", "single point with HSE06, 2 runs (215 atoms): 47 to 897 s each on one H200.", "single point with HSE06, 2 runs (215 to 216 atoms): 46 to 48 s each on one H100.", "relaxation with HSE06, 3 runs (215 to 216 atoms): 26 to 45 s each on one H100.", "single point with LAK, 2 runs (215 to 216 atoms): 1,353 to 2,350 s each on 16 vCPUs (AMD EPYC, AMD EPYC 9R45)."]}